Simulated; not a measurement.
{"series": "A free film of rutile (P4₂/mnm) TiO2 with (100) faces, at its crystal's own lattice, bare", "what_changes": "the thickness", "about": "These values are gathered from the members' own records, and the series may have further members that aren't given here. A pair of members is compared in the methods that have both. The methods disagree on it if two put it in opposite orders, each by more than any stated margin, and it's otherwise too close to tell if one is within that margin. Signs are counted likewise. A percentage is null where the mean size is within the margin. Agreement between methods doesn't show that they're right.", "quantities": [{"quantity": "the mean surface energy of its two faces, in J/m²", "methods_and_checks": ["Single points, in VASP unless another code is named, on r²SCAN+rVV10 structures that the learned potential PET-MAD searched, at 0 K with static nuclei. One-shot HSE06 is HSE06's energy and levels on r²SCAN+rVV10's orbitals, without self-consistency. r²SCAN+rVV10's bare surface energies, as means over Wulff shapes, against 17 measured on oxides, nearly all by calorimetry on powders: 28% off on average (our mark is 25%), and 7 are too large in size; the changes between them are 79% off (mark 50%), and 37 of 49 go the right way. This missed our marks. The measurements disagree too: monoclinic ZrO2 has 3.45 J/m² by its heat of solution (Radha et al., 2009), and 1.93 by that of adsorbing water (Drazin and Castro, 2015). r²SCAN+rVV10's shifts of the outer atoms, against 18 from diffraction on TiO2, Al2O3, MgO and ZnO: 64% off on average (our mark is 40%), and 12 are too large in size; 16 of 18 have the right sign. This missed our marks. A search with twice the effort, from another seed, found a lower form, by over 0.02 J/m², in 0 of 40 bare films that keep their phase. The largest gain was 0.00 J/m², or 0% of their mean surface energy. The records give the forms so found, but a film with no such start may have missed as much."], "members": [{"member": "2 layers", "note": "It has left its phase, as it was cut."}, {"member": "3 layers", "r²SCAN+rVV10": 1.261, "r²SCAN": 1.033, "PBEsol": 0.925, "LDA": 1.178, "one-shot HSE06": 0.878, "HSE06": 0.886}, {"member": "5 layers", "r²SCAN+rVV10": 1.193, "r²SCAN": 0.954, "PBEsol": 0.847, "LDA": 1.103, "one-shot HSE06": 0.79, "HSE06": 0.8}, {"member": "6 layers", "r²SCAN+rVV10": 1.164, "r²SCAN": 0.92, "PBEsol": 0.813, "LDA": 1.073, "one-shot HSE06": 0.752, "HSE06": 0.764}, {"member": "8 layers", "r²SCAN+rVV10": 1.168, "r²SCAN": 0.923, "PBEsol": 0.816, "LDA": 1.076, "one-shot HSE06": 0.755, "HSE06": 0.768}, {"member": "10 layers", "r²SCAN+rVV10": 1.17, "r²SCAN": 0.924, "PBEsol": 0.817, "LDA": 1.077, "one-shot HSE06": 0.756}], "agreement": {"margin": 0.02, "all methods": {"on_each_member's_sign": {"agree": 5, "disagree": 0}, "on_each_pair's_order": {"agree": 7, "disagree": 0, "too_close_to_tell": 3}}, "r²SCAN against r²SCAN+rVV10": {"on_each_member's_sign": {"agree": 5, "disagree": 0}, "on_each_pair's_order": {"agree": 7, "disagree": 0, "too_close_to_tell": 3}, "mean_difference": -0.24, "mean_absolute_difference_as_percent_of_the_mean_size": 20.2, "mean_absolute_difference_in_changes_between_members_as_percent_of_their_mean_size": 19.2}, "PBEsol against r²SCAN+rVV10": {"on_each_member's_sign": {"agree": 5, "disagree": 0}, "on_each_pair's_order": {"agree": 7, "disagree": 0, "too_close_to_tell": 3}, "mean_difference": -0.348, "mean_absolute_difference_as_percent_of_the_mean_size": 29.2, "mean_absolute_difference_in_changes_between_members_as_percent_of_their_mean_size": 18.3}, "LDA against r²SCAN+rVV10": {"on_each_member's_sign": {"agree": 5, "disagree": 0}, "on_each_pair's_order": {"agree": 7, "disagree": 0, "too_close_to_tell": 3}, "mean_difference": -0.0898, "mean_absolute_difference_as_percent_of_the_mean_size": 7.5, "mean_absolute_difference_in_changes_between_members_as_percent_of_their_mean_size": 10.0}, "one-shot HSE06 against r²SCAN+rVV10": {"on_each_member's_sign": {"agree": 5, "disagree": 0}, "on_each_pair's_order": {"agree": 7, "disagree": 0, "too_close_to_tell": 3}, "mean_difference": -0.405, "mean_absolute_difference_as_percent_of_the_mean_size": 34.0, "mean_absolute_difference_in_changes_between_members_as_percent_of_their_mean_size": 32.9}, "HSE06 against r²SCAN+rVV10": {"on_each_member's_sign": {"agree": 4, "disagree": 0}, "on_each_pair's_order": {"agree": 5, "disagree": 0, "too_close_to_tell": 1}, "mean_difference": -0.392, "mean_absolute_difference_as_percent_of_the_mean_size": 32.8, "mean_absolute_difference_in_changes_between_members_as_percent_of_their_mean_size": 25.9}}}, {"quantity": "the film's energy over the compound's usual crystal, in meV per cation", "methods_and_checks": ["Single points, in VASP unless another code is named, on r²SCAN+rVV10 structures that the learned potential PET-MAD searched, at 0 K with static nuclei. One-shot HSE06 is HSE06's energy and levels on r²SCAN+rVV10's orbitals, without self-consistency. r²SCAN+rVV10's bare surface energies, as means over Wulff shapes, against 17 measured on oxides, nearly all by calorimetry on powders: 28% off on average (our mark is 25%), and 7 are too large in size; the changes between them are 79% off (mark 50%), and 37 of 49 go the right way. This missed our marks. The measurements disagree too: monoclinic ZrO2 has 3.45 J/m² by its heat of solution (Radha et al., 2009), and 1.93 by that of adsorbing water (Drazin and Castro, 2015). r²SCAN+rVV10's shifts of the outer atoms, against 18 from diffraction on TiO2, Al2O3, MgO and ZnO: 64% off on average (our mark is 40%), and 12 are too large in size; 16 of 18 have the right sign. This missed our marks. A search with twice the effort, from another seed, found a lower form, by over 0.02 J/m², in 0 of 40 bare films that keep their phase. The largest gain was 0.00 J/m², or 0% of their mean surface energy. The records give the forms so found, but a film with no such start may have missed as much."], "members": [{"member": "2 layers", "note": "It has left its phase, as it was cut.", "r²SCAN+rVV10": 864.2, "r²SCAN": 687.2, "PBEsol": 594.9, "LDA": 819.5, "one-shot HSE06": 575.5, "HSE06": 584.1}, {"member": "3 layers", "r²SCAN+rVV10": 709.8, "r²SCAN": 581.6, "PBEsol": 520.6, "LDA": 663.2, "one-shot HSE06": 494.2, "HSE06": 498.6}, {"member": "5 layers", "r²SCAN+rVV10": 402.8, "r²SCAN": 322.0, "PBEsol": 286.0, "LDA": 372.6, "one-shot HSE06": 266.7, "HSE06": 270.1}, {"member": "6 layers", "r²SCAN+rVV10": 327.5, "r²SCAN": 258.9, "PBEsol": 228.8, "LDA": 301.9, "one-shot HSE06": 211.5, "HSE06": 215.0}, {"member": "8 layers", "r²SCAN+rVV10": 246.5, "r²SCAN": 194.9, "PBEsol": 172.3, "LDA": 227.2, "one-shot HSE06": 159.4, "HSE06": 162.0}, {"member": "10 layers", "r²SCAN+rVV10": 197.5, "r²SCAN": 156.1, "PBEsol": 138.0, "LDA": 181.9, "one-shot HSE06": 127.7}], "agreement": {"margin": 3.0, "all methods": {"on_each_member's_sign": {"agree": 6, "disagree": 0}, "on_each_pair's_order": {"agree": 15, "disagree": 0}}, "r²SCAN against r²SCAN+rVV10": {"on_each_member's_sign": {"agree": 6, "disagree": 0}, "on_each_pair's_order": {"agree": 15, "disagree": 0}, "mean_difference": -91.3, "mean_absolute_difference_as_percent_of_the_mean_size": 19.9, "mean_absolute_difference_in_changes_between_members_as_percent_of_their_mean_size": 19.2}, "PBEsol against r²SCAN+rVV10": {"on_each_member's_sign": {"agree": 6, "disagree": 0}, "on_each_pair's_order": {"agree": 15, "disagree": 0}, "mean_difference": -135.0, "mean_absolute_difference_as_percent_of_the_mean_size": 29.4, "mean_absolute_difference_in_changes_between_members_as_percent_of_their_mean_size": 29.4}, "LDA against r²SCAN+rVV10": {"on_each_member's_sign": {"agree": 6, "disagree": 0}, "on_each_pair's_order": {"agree": 15, "disagree": 0}, "mean_difference": -30.3, "mean_absolute_difference_as_percent_of_the_mean_size": 6.6, "mean_absolute_difference_in_changes_between_members_as_percent_of_their_mean_size": 4.9}, "one-shot HSE06 against r²SCAN+rVV10": {"on_each_member's_sign": {"agree": 6, "disagree": 0}, "on_each_pair's_order": {"agree": 15, "disagree": 0}, "mean_difference": -152.0, "mean_absolute_difference_as_percent_of_the_mean_size": 33.2, "mean_absolute_difference_in_changes_between_members_as_percent_of_their_mean_size": 31.3}, "HSE06 against r²SCAN+rVV10": {"on_each_member's_sign": {"agree": 5, "disagree": 0}, "on_each_pair's_order": {"agree": 10, "disagree": 0}, "mean_difference": -164.0, "mean_absolute_difference_as_percent_of_the_mean_size": 32.2, "mean_absolute_difference_in_changes_between_members_as_percent_of_their_mean_size": 30.3}}}, {"quantity": "the film's gap, in eV", "methods_and_checks": ["Single points, in VASP unless another code is named, on r²SCAN+rVV10 structures that the learned potential PET-MAD searched, at 0 K with static nuclei. One-shot HSE06 is HSE06's energy and levels on r²SCAN+rVV10's orbitals, without self-consistency. The crystals' ionisation energies in HSE06, one-shot or self-consistent, against 9 from photoemission on oxides and GaN: 7% off on average (our mark is 10%), and 3 are too large in size; the changes between them are 71% off (mark 50%), and 24 of 27 go the right way. This missed our marks. A search with twice the effort, from another seed, found a lower form, by over 0.02 J/m², in 0 of 40 bare films that keep their phase. The largest gain was 0.00 J/m², or 0% of their mean surface energy. The records give the forms so found, but a film with no such start may have missed as much. One-shot gaps are wider than self-consistent ones by 10% in TiO2, 32% in CeO2, and within 5% of them in our other compounds that had both."], "members": [{"member": "2 layers", "note": "It has left its phase, as it was cut.", "r²SCAN+rVV10": 3.97, "one-shot HSE06": 5.52, "HSE06": 5.16}, {"member": "3 layers", "r²SCAN+rVV10": 2.55, "one-shot HSE06": 4.18, "HSE06": 3.77}, {"member": "5 layers", "r²SCAN+rVV10": 2.47, "one-shot HSE06": 4.08, "HSE06": 3.67}, {"member": "6 layers", "r²SCAN+rVV10": 2.56, "one-shot HSE06": 4.17, "HSE06": 3.75}, {"member": "8 layers", "r²SCAN+rVV10": 2.43, "one-shot HSE06": 4.03, "HSE06": 3.61}, {"member": "10 layers", "r²SCAN+rVV10": 2.35, "one-shot HSE06": 3.96}], "agreement": {"margin": 0.05, "all methods": {"on_each_member's_sign": {"agree": 6, "disagree": 0}, "on_each_pair's_order": {"agree": 13, "disagree": 0, "too_close_to_tell": 2}}, "one-shot HSE06 against r²SCAN+rVV10": {"on_each_member's_sign": {"agree": 6, "disagree": 0}, "on_each_pair's_order": {"agree": 13, "disagree": 0, "too_close_to_tell": 2}, "mean_difference": 1.6, "mean_absolute_difference_as_percent_of_the_mean_size": 58.8, "mean_absolute_difference_in_changes_between_members_as_percent_of_their_mean_size": 5.0}, "HSE06 against r²SCAN+rVV10": {"on_each_member's_sign": {"agree": 5, "disagree": 0}, "on_each_pair's_order": {"agree": 8, "disagree": 0, "too_close_to_tell": 2}, "mean_difference": 1.2, "mean_absolute_difference_as_percent_of_the_mean_size": 42.8, "mean_absolute_difference_in_changes_between_members_as_percent_of_their_mean_size": 2.8}}}, {"quantity": "the crystal's ionisation energy through the film's faces, as their mean, in eV", "methods_and_checks": ["Single points, in VASP unless another code is named, on r²SCAN+rVV10 structures that the learned potential PET-MAD searched, at 0 K with static nuclei. One-shot HSE06 is HSE06's energy and levels on r²SCAN+rVV10's orbitals, without self-consistency. The crystals' ionisation energies in HSE06, one-shot or self-consistent, against 9 from photoemission on oxides and GaN: 7% off on average (our mark is 10%), and 3 are too large in size; the changes between them are 71% off (mark 50%), and 24 of 27 go the right way. This missed our marks. A search with twice the effort, from another seed, found a lower form, by over 0.02 J/m², in 0 of 40 bare films that keep their phase. The largest gain was 0.00 J/m², or 0% of their mean surface energy. The records give the forms so found, but a film with no such start may have missed as much. One-shot gaps are wider than self-consistent ones by 10% in TiO2, 32% in CeO2, and within 5% of them in our other compounds that had both."], "members": [{"member": "2 layers", "note": "It has left its phase, as it was cut."}, {"member": "3 layers", "r²SCAN+rVV10": 7.79, "one-shot HSE06": 8.48, "HSE06": 8.53}, {"member": "5 layers", "r²SCAN+rVV10": 7.7, "one-shot HSE06": 8.39, "HSE06": 8.47}, {"member": "6 layers", "r²SCAN+rVV10": 7.68, "one-shot HSE06": 8.37, "HSE06": 8.44}, {"member": "8 layers", "r²SCAN+rVV10": 7.71, "one-shot HSE06": 8.4, "HSE06": 8.46}, {"member": "10 layers", "r²SCAN+rVV10": 7.73, "one-shot HSE06": 8.42}], "agreement": {"margin": 0.05, "all methods": {"on_each_member's_sign": {"agree": 5, "disagree": 0}, "on_each_pair's_order": {"agree": 4, "disagree": 0, "too_close_to_tell": 6}}, "one-shot HSE06 against r²SCAN+rVV10": {"on_each_member's_sign": {"agree": 5, "disagree": 0}, "on_each_pair's_order": {"agree": 4, "disagree": 0, "too_close_to_tell": 6}, "mean_difference": 0.69, "mean_absolute_difference_as_percent_of_the_mean_size": 8.9, "mean_absolute_difference_in_changes_between_members_as_percent_of_their_mean_size": 0.0}, "HSE06 against r²SCAN+rVV10": {"on_each_member's_sign": {"agree": 4, "disagree": 0}, "on_each_pair's_order": {"agree": 3, "disagree": 0, "too_close_to_tell": 3}, "mean_difference": 0.755, "mean_absolute_difference_as_percent_of_the_mean_size": 9.8, "mean_absolute_difference_in_changes_between_members_as_percent_of_their_mean_size": 29.4}}}, {"quantity": "the mean surface stress, in N/m", "methods_and_checks": ["Single points, in VASP unless another code is named, on r²SCAN+rVV10 structures that the learned potential PET-MAD searched, at 0 K with static nuclei. One-shot HSE06 is HSE06's energy and levels on r²SCAN+rVV10's orbitals, without self-consistency. It hasn't been checked against measurements. A search with twice the effort, from another seed, found a lower form, by over 0.02 J/m², in 0 of 40 bare films that keep their phase. The largest gain was 0.00 J/m², or 0% of their mean surface energy. The records give the forms so found, but a film with no such start may have missed as much."], "members": [{"member": "2 layers", "note": "It has left its phase, as it was cut."}, {"member": "3 layers", "r²SCAN+rVV10": 0.7}, {"member": "5 layers", "r²SCAN+rVV10": 0.37}, {"member": "6 layers", "r²SCAN+rVV10": 0.06}, {"member": "8 layers", "r²SCAN+rVV10": 0.05}, {"member": "10 layers", "r²SCAN+rVV10": 0.06}]}]}